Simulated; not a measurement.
{"formula": "AgAsO2", "space_group": "C2", "property": "refractive index and optical absorption", "method": {"name": "r²SCAN by independent particles, moved to HSE06's gap, without excitons, local fields, phonons or spin–orbit coupling", "program": "dft", "known_error": "In our tests on 54 crystals with direct gaps over 1.2 eV, it missed the refractive index measured below the gap by 3% on average, while Abbe numbers were about a quarter too high, and absorption near the edge was often only half the measured."}, "notes": ["The onsets share the error of HSE06's gap. In our tests on 80 compounds of Cu or Ag, HSE06 missed the measured gap by 0.35 eV on average, and was usually too narrow.", "Coordinates of k are in the reciprocal axes of the conventional cell.", "The remaining notes are on the crystal's structure and ground state.", "r²SCAN puts Cu's and Ag's filled d levels too high, so such a compound's gap is typically 0.8 to 1.5 eV too narrow, and can close."], "values": {"refractive_index_at_long_wavelengths": 2.0, "electronic_permittivity": 3.99, "refractive_index_at_589_nm": 2.06, "refractive_index_at_589_nm_by_polarisation": {"along b": 1.99, "along c": 2.08, "perpendicular to the bc plane": 2.12}, "birefringence_at_long_wavelengths": 0.11, "birefringence_at_589_nm": 0.13, "abbe_number": 22, "onset_of_direct_absorption_at_1_per_μm_eV": 3.86, "onset_above_band_gap_eV": 0.22, "onset_of_direct_absorption_at_10_per_μm_eV": 4.66, "direct_absorption_at_589_nm_per_μm": 0, "efficiency_of_an_ideal_solar_cell_0.5_μm_thick_by_direct_absorption_percent": 0.1}, "structure": {"cell": {"a": 9.373, "b": 4.515, "c": 6.743, "beta": 110.75}, "sites": [["Ag", "4c", 0.1142, 0, 0.3272], ["As", "4c", 0.1657, 0.9406, 0.8324], ["O", "4c", 0.2131, 0.5579, 0.9033], ["O", "4c", 0.2255, 0.4964, 0.3197]], "relaxed_in": "r²SCAN", "starting_structure": "a calculated one from the Materials Project"}, "ground_state": {"method": "r²SCAN", "program": "dft", "energy_above_hull_meV_per_atom": 53, "magnetic_order": "none"}, "notes_on_the_results": {"notes": ["Every transition is moved up by 0.91 eV, which makes the least direct gap 3.85 eV, as in HSE06. The band gap in HSE06 is 3.64 eV, and without phonons nothing is absorbed between the two.", "The transition across r²SCAN's least direct gap, at a point near k = (0.8, 0, 0.2), is weak: its Kane energy 2|p|²/m is 0.78 eV, as a mean over polarisations. The first transition at that point whose mean Kane energy is 1 eV or more lies 2.30 eV higher.", "Some polarisation reaches 1 per μm at 3.85 eV, and at 4.13 eV all of them do, a spread of 0.28 eV. The first polarisation lies perpendicular to the bc plane and the last at 4° from c, 86° apart.", "Up to 11 eV, the mean ε₂, smoothed, has a peak of 5.5 at 5.7 eV."]}, "run_times": {"this_property": ["HSE06 single point with band energies (8 atoms, 75 k-points, bands at 4 k-points): 13 s on 16 vCPUs (AMD EPYC).", "r²SCAN single point with independent-particle optics, 2 runs (8 atoms, 147 k-points): 16 s (1 k-point for the optics, 15 empty bands) and 4.1 min (28 empty bands) on 4 vCPUs (AMD EPYC).", "Together these used 21 vCPU-minutes."]}}